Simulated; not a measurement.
{"formula": "CrN", "space_group": "P6_3/mmc", "property": "altermagnetism and spin splitting", "method": {"name": "r²SCAN", "program": "dft", "known_error": "Its classing of a given order agreed with a second analysis for all 137 antiferromagnets in our tests, so it is as sure as the calculated order and structure."}, "notes": ["The remaining notes are on the crystal's structure and ground state.", "r²SCAN can give a metal moments that are too large, or that the real one lacks, and can choose the wrong order."], "caution": "The crystal's structure or ground state is in some doubt; see the notes after the results.", "values": {"is_altermagnet": false, "largest_spin_moment_within_a_sphere_μB": 2.19, "best_other_order_less_best_altermagnet_meV_per_magnetic_atom": -353}, "measured": ["Measured on CrN (phase not stated): ordered moment 2.4 μB (for Cr, 77 K).", "Measured on CrN (orthorhombic antiferromagnetic, Pnma): ordered moment 2.36 μB (for Cr, neutron diffraction)."], "structure": {"cell": {"a": 2.819, "c": 10.211}, "sites": [["Cr", "2a", 0, 0, 0], ["Cr", "2b", 0, 0, 0.25], ["N", "4f", "1/3", "2/3", 0.1231]], "relaxed_in": "r²SCAN", "starting_structure": "a guess, made by putting other elements into another crystal's structure, and relaxing or resizing it with learned potentials"}, "ground_state": {"method": "r²SCAN", "program": "dft", "energy_above_hull_meV_per_atom": 223, "magnetic_order": "antiferromagnetic"}, "notes_on_the_results": {"notes": ["In the calculated order, spins are opposed in all of the Cr1–Cr2 pairs at 2.55 Å and in 2/3 of the Cr1–Cr1 pairs at 2.82 Å. An element's sites are numbered as they come in the structure. The real crystal's pattern can be another.", "It isn't an altermagnet, since a translation takes one spin's atoms to the other's, which makes the two spins' bands the same at every k-point. Of the orders that were searched, the best altermagnet lies 353 meV per Cr higher. That compares the best order of each sort on the structure and k-points of the search's rougher runs, and so leaves out what each gains by relaxing.", "The remaining notes are on the crystal's structure and ground state.", "The crystal lies 223 meV per atom above another structure of this formula, a measured one (COD 9016422) in space group Fm-3m.", "In its magnetic order, a distortion strains the crystal by up to 2.6% and shifts atoms by up to 0.04 Å, which is averaged out in the structure that is given.", "The ground state's bands, in r²SCAN, touch or overlap only slightly, and that functional can close a real gap."]}}